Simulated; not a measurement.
{"formula": "BaAl2Sb2O7", "space_group": "R32", "property": "point defect", "of": {"defect": "Sb vacancy"}, "method": {"name": "r²SCAN supercell at one k-point, searched from several starting structures in PBEsol, corrected for its size, and set against HSE06's band edges", "program": "VASP 6.6.1, with our DFT code for the band edges and the permittivity, and pydefect 0.10.1 for the correction", "known_error": "This sort of defect wasn't checked systematically, but donors' levels deeper than 0.1 eV were 0.4 eV from measured ones on average, and anion vacancies' 0.6 eV; formation energies were 0.5 eV off for Schottky and Frenkel pairs, nearly all in halides, and a like calculation of neutral oxygen vacancies was 0.8 eV off."}, "notes": ["Charges from +3 to −3 were calculated, in a supercell of 48 atoms whose images lie 10.2 Å apart. There, at one mean-value k-point, away from Γ, VASP relaxed 34 defect structures with PBEsol, and then, with r²SCAN, the best at each charge that the defect held. A relaxation stops, often at its first step in the second functional, once it is predicted to gain under 4 meV more in the first or 8 meV in the second, and that gain is counted. One that runs out of steps may have up to 50 meV left. The size correction (after Kumagai and Oba) uses a static permittivity of 6.3 to 9.1 by axis.", "Each charge's spin was chosen at a k-point that splits degenerate levels, and in PBEsol unless another came close there, so a higher one may be the true one. Only the nearest neighbours are listed, so longer bonds may be left out.", "The remaining notes are on the crystal's structure and ground state.", "The gap in r²SCAN is typically 20 to 30% too narrow, by our tests."], "caution": "Some of these results are doubtful; see the notes after them.", "values": {"stable_charges": null, "transition_levels": null, "formation_energy_with_fermi_level_at_valence_band_top_eV": null, "formation_energy_with_fermi_level_in_mid_gap_eV": null}, "structure": {"cell": {"a": 5.461, "c": 24.014}, "sites": [["Ba", "3a", 0, 0, 0], ["Al", "6c", 0, 0, 0.4286], ["Sb", "6c", 0, 0, 0.2205], ["O", "3b", 0, 0, 0.5], ["O", "18f", -0.0001, 0.5899, 0.0691]], "relaxed_in": "r²SCAN", "starting_structure": "a calculated one from the Materials Project"}, "ground_state": {"method": "r²SCAN", "program": "our DFT code", "energy_above_hull_meV_per_atom": 2, "magnetic_order": "none"}, "notes_on_the_results": {"notes": ["The band edges are HSE06's, by our DFT code, 4.4 eV apart. Aligned by the mean electrostatic potential, HSE06's valence-band top lies 0.46 eV below r²SCAN's, and its conduction-band bottom 0.22 eV above r²SCAN's, whose gap is 3.76 eV with the supercell's settings. These values leave out spin–orbit coupling, which hardly changes the ground state's gap. Unless it is said below, a deep level stays put while those edges move, so its depth changes by that edge's shift.", "The defect's levels aren't settled, since at a charge of +3 the whole cell rearranged. Started from the same rearrangement, the perfect supercell gains nothing that matters in PBEsol, so the rearrangement is the defect's own, and reaches too far for this cell.", "The study goes on without counting those runs of the defect, so none of the numbers below is settled. That leaves no calculated state at a charge of +3, though one there may be stable. It may lie far lower, so any formation energy below may be far too high, and any charge beyond those that were calculated is a guess. As the Fermi level rises through the gap, the defect's charge goes from +2 to +1, then −1, then −2, then −3. (+2/+1) lies 0.34 eV above the valence-band top and 4.10 eV below the conduction-band bottom. (+1/−1) lies 1.46 eV above the valence-band top and 2.98 eV below the conduction-band bottom. It takes more than one electron at once (negative U), and there the charge 0 lies 0.22 eV higher. (−1/−2) lies 1.99 eV above the valence-band top and 2.45 eV below the conduction-band bottom. (−2/−3) lies 2.56 eV above the valence-band top and 1.88 eV below the conduction-band bottom.", "At a charge of −3, its 3 nearest O (at first 1.96 Å away) move about 0.4 Å outwards. At a charge of −2, with one unpaired electron and 55% of the atoms' spin on one O, its 3 nearest O (at first 1.96 Å away) move about 0.35 Å outwards. At a charge of −1, with two unpaired electrons and 90% of the atoms' spin on three O, its 3 nearest O (at first 1.96 Å away) move about 0.25 Å outwards. At a charge of +1, one O atom nearby moves 2.0 Å, into the empty site, and then has 2 O at 1.43 to 1.52 Å. At a charge of +2, with one unpaired electron and 80% of the atoms' spin on three O, one O atom nearby moves 2.4 Å, into the empty site, and then has 2 O at 1.38 Å.", "Formation energy, not settled: 7.06 eV with the Fermi level in mid-gap (6.25 eV at the valence-band top and 0.73 eV at the conduction-band bottom), under the conditions of growth that favour the defect most, with a chemical potential, counted from the element at 0 K, of 0.00 eV for Sb, in equilibrium with elemental Sb. These energies put the crystal 2 meV per atom above its competing phases of other formulas, which is within the functional's error, so it is taken as level with them, which narrows the chemical potentials' range or fixes them.", "At a charge of −1 the defect can capture an electron from the conduction-band bottom, which frees 2.45 eV. Its luminescence isn't settled, since its levels aren't, so these numbers are only for information. The atoms then move, by 4.0 amu^½ Å in mass-weighted distance, and give 0.99 eV to phonons, so the emission peaks at 1.46 eV. Of that relaxation, 0.42 eV is the correction for the cell's size, mostly for the ions' polarisation beyond it. The motion and its forces are only those within the cell. By the forces that set off that motion, the phonons' mean energy is 57 meV, and so the Huang–Rhys factor is 17. That makes the band 0.56 eV wide at half its height in the cold, and 0.62 eV at 300 K. The two states' parabolas cross 0.54 eV up, which is the classical barrier to capture without light. Any error in HSE06's gap passes into these energies.", "At a charge of +3, +2 and +1 at least one starting structure didn't settle, or rearranged the whole cell, and is left out. At a charge of −1 or above, the vacancy's holes can bond the anions around it in many ways. So further starting structures brought those anions together, or moved one towards the empty site. The most promising new structures, if any, were also relaxed in r²SCAN, and count where it finds them clearly lower. A still lower one isn't ruled out.", "These further numbers aren't settled. A state at a charge of +3 isn't counted, since the whole cell rearranged. If it is counted, then by r²SCAN's own states, at +3, +2, +1, 0, −1, −2 and −3, (+3/+1) lies 0.60 eV above the valence-band top."]}, "run_times": {"this_property": ["Our DFT code, r²SCAN single point (12 atoms, 49 k-points): 8 s on 4 vCPUs (AMD EPYC).", "Our DFT code, HSE06 single point with band energies (12 atoms, 36 k-points, bands at 2 k-points): 34 s on 16 vCPUs (AMD EPYC).", "Our DFT code, r²SCAN single point with band energies (12 atoms, 108 k-points, bands at 4 k-points): 12 s on 4 vCPUs (AMD EPYC).", "Our DFT code, r²SCAN DFPT Γ-point phonons, permittivity and Born charges with their ground state (12 atoms, 49 k-points, further k-points of its own for the field's response): 14 s on 16 vCPUs (AMD EPYC).", "pydefect, finite-size charge corrections, 43 runs: 2 to 3 s each on 4 vCPUs, summing to 1.9 min.", "Its runs, timed or not, include those on the perfect crystal, and any on an element, but not those behind its hull of competing phases."]}}